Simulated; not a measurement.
{"formula": "Ni17O4(AsO6)2(AsO4)4", "space_group": "P2/m", "property": "effective masses", "method": {"name": "r²SCAN+U without spin–orbit coupling or phonons, as the bare bands' conductivity masses, averaged over each edge's carriers at 300 K", "program": "The DFT code and BoltzTraP2 26.3.1"}, "notes": ["A carrier's mass is the harmonic mean over directions.", "The distance to the next band is the least at one k-point, among the states within 0.1 eV of the edge.", "The moments are held in their order, which a real crystal may have lost at 300 K. Another order, even of nearly the same energy, can halve or double a heavy mass.", "Values are capped at 50 mₑ. A heavier mass is only rough, and the interpolation's noise can make it far too light.", "The calculated cell is nearly 4 copies of a smaller one. That folds the bands, so the next band can be the same one, brought from another wavevector.", "These masses can depend strongly on the U, and with the same U two codes differed by a quarter in one of our tests. Real carriers in such a crystal may hop as small polarons, which are left out.", "The remaining notes are on the crystal's structure and ground state.", "In our tests on oxides of divalent Mn or Ni, the gap in r²SCAN with a U was mostly too narrow, by up to 1.8 eV.", "r²SCAN+U can choose the wrong magnetic order, or give one to a crystal that really has none."], "caution": "Some of these results are doubtful; see the notes after them.", "values": {"electron_mass_mₑ": 0.42, "electron_masses_by_direction_mₑ": {"at 16° from [101]": 0.41, "along b": 0.42, "at 13° from [10−1]": 0.43}, "electron_density_of_states_mass_mₑ": 0.41, "effective_density_of_conduction_states_at_300_K_per_cm3": 6.5e+18, "distance_to_the_next_conduction_band_of_its_spin_eV": 0.16, "hole_mass_mₑ": 11, "hole_masses_by_direction_mₑ": {"along b": 4.0, "along c": "over 50", "normal to the bc plane": "over 50"}, "hole_density_of_states_mass_mₑ": 6.1, "effective_density_of_valence_states_at_300_K_per_cm3": 3.7e+20, "distance_to_the_next_valence_band_of_its_spin_eV": 0.26}, "structure": {"cell": {"a": 9.832, "b": 5.972, "c": 10.279, "beta": 110.58}, "sites": [["Ni", "1a", 0, 0, 0], ["Ni", "2m", 0.2607, 0, 0.7516], ["Ni", "2n", 0.2681, 0.5, 0.2559], ["Ni", "4o", 0.0002, 0.2566, 0.7424], ["Ni", "4o", 0.2563, 0.2562, 0.5042], ["Ni", "4o", 0.2641, 0.2486, 0.0047], ["As", "1b", 0, 0.5, 0], ["As", "1c", 0, 0, 0.5], ["As", "2m", 0.4255, 0, 0.3108], ["As", "2n", 0.4215, 0.5, 0.8081], ["O", "2m", 0.1148, 0, 0.3895], ["O", "2m", 0.1297, 0, 0.8782], ["O", "2m", 0.3704, 0, 0.1349], ["O", "2m", 0.3864, 0, 0.6277], ["O", "2n", 0.1156, 0.5, 0.8914], ["O", "2n", 0.1396, 0.5, 0.3677], ["O", "2n", 0.3714, 0.5, 0.6341], ["O", "2n", 0.389, 0.5, 0.1279], ["O", "4o", 0.1146, 0.2799, 0.1109], ["O", "4o", 0.118, 0.212, 0.6145], ["O", "4o", 0.3716, 0.2337, 0.3702], ["O", "4o", 0.371, 0.2647, 0.8695]], "relaxed_in": "r²SCAN+U (U = 2.4 eV on Ni)", "starting_structure": "a calculated one from the Materials Project"}, "ground_state": {"method": "r²SCAN+U", "program": "dft", "energy_above_hull_meV_per_atom": 0, "magnetic_order": "antiferromagnetic"}, "notes_on_the_results": {"notes": ["Holes: 3.95 mₑ along b, 130 along c and over 100000 normal to the bc plane, with a harmonic mean of 11.5. Their density-of-states mass, with all bands and valleys, is 6.06 mₑ. At the edge's own wavevector, the next band of its spin lies 0.36 eV lower. Among the states within 0.1 eV of the edge, that vertical distance falls to about 0.26 eV."], "on_the_method": {"known_error": "We have no test on magnets or on bands as narrow as its holes', whose masses depend strongly on the functional and the U, and whose real carriers often hop as small polarons."}}, "run_times": {"this_property": ["r²SCAN+U single point with band energies, 14 runs (110 atoms, 40 k-points, spin-polarised): from 92 s (bands at 1 k-point) to 7.9 min (bands at 80 k-points) on 16 vCPUs, summing to 83 min.", "BoltzTraP2, band interpolation and Boltzmann transport (110 atoms, 16 bands, 221 irreducible k-points): 9 s on 4 vCPUs (AMD EPYC).", "Together these used 22 vCPU-hours."]}}